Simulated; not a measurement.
{"material": "amorphous SiO₂/largely crystalline HfO₂ with an oxide layer of 75% Y and 25% Ta", "family": "dipole layers between amorphous silica and largely crystalline hafnia", "design": {"dopant": "Y", "codopant": "Ta", "share": 25}, "added_cations_1e14_per_cm2": {"Ta": 1.81, "Y": 5.44}, "method": "Learned potentials made this structure. NEP89 quenched the two films, and PET-MAD relaxed them, and then, with every mass set to 25 u, melted the middle of the stack at 5000 K, held it at 3200 K for 4.5 ps, cooled it to 1400 K in 9 ps and then to 100 K, and relaxed it. r²SCAN at 500 eV (PAW, Γ point, dipole correction) then relaxed it for up to 12 steps, towards 0.12 eV/Å. Atoms tagged 0 stayed where the potentials put them, and those tagged 2 moved as one body. The undoped stacks' and crystalline oxides' values were calculated beforehand in the DFT code, with the same PAW files. A threshold shift is the vacuum step of a blank, which is the same stack with a layer of HfO₂, less this stack's.", "check_against_measurements": "This method missed its check: for six elements, differences between mean shifts were 0.32 V off, where 0.25 was allowed and predicting no change gives 0.44. That supports a large change's direction, and not its size. The other quantities are unchecked. Measured with Y alone, in other stacks: −0.14 V for 0.1 nm of its oxide, and −0.22 V for 0.7 nm (Zheng et al., IEEE Transactions on Electron Devices, 2022).", "limits": "There is no silicon channel, gate metal or fixed charge, and the layer was put at the interface by hand. The potentials have no explicit long-range electrostatics. PET-MAD's energies favour large dipoles more than r²SCAN's do, so it probably exaggerates differences between layers. The slab's free faces can set its gap. The melt's height is fixed by an assumed volume for each oxide, which the added thickness mostly repeats.", "note": "This is one small glass. Its step scatters from glass to glass by 0.6 to 1.2 V, depending on the layer, so only the mean of many is a prediction. A state's shares are as the DFT code divides it among the atoms, and another division would give other shares.", "zero_of_the_shifts": "The blank only adds HfO₂ to HfO₂, which should shift nothing, yet its vacuum step lies 0.26 ± 0.05 V from that of the stack with no layer, for an unknown cause. So the zero of these shifts is unsure by about that much, and those from the blank were mostly more negative than the measured ones. This layer's mean shift is negative from the blank and positive from the stack with no layer, so the calculation doesn't show which way it moves a threshold.", "threshold_shift_of_all_cells_V": {"mean": -0.205, "standard_error": 0.072, "cells": 128, "mean_from_the_stack_with_no_layer": 0.06}, "r2SCAN": {"vacuum_step_hafnia_less_silica_eV": -0.748, "slab_gap_eV": 4.289, "highest_filled_state_shares": {"O": 0.96, "Si": 0.0, "Hf": 0.02, "Y": 0.01, "Ta": 0.0}, "lowest_empty_state_shares": {"O": 0.33, "Si": 0.0, "Hf": 0.14, "Y": 0.02, "Ta": 0.5}, "threshold_shift_V": -0.268, "largest_force_left_eV_per_angstrom": 0.12, "dopants": {"Ta": {"effective_coordination_number": 5.26, "oxygen_bond_angstrom": 1.944, "share_of_its_oxygens_on_Si": 0.09, "share_of_its_oxygens_on_Hf": 0.82}, "Y": {"effective_coordination_number": 5.12, "oxygen_bond_angstrom": 2.264, "share_of_its_oxygens_on_Si": 0.54, "share_of_its_oxygens_on_Hf": 0.46}}, "Si_O_Si_bridges": 43, "oxygens_on_one_Si": 11, "O_O_bonds": 0}, "structure_from_the_learned_potentials": {"cell_angstrom": [10.5, 10.5, 29.0], "elements": "O Si O O O Si Si Si Si O O Si O O O O Si O O O O O O Si O Si O O O O O Si O O O O Si O O Si O O Si O Si Si O O O Si Si Si Si O Si Si O Si O O O Si Si O O O O O O O O O O Hf O O O Hf Hf Hf O O O Hf O O O O Hf Hf Hf Hf O Hf Hf O O O O O Hf Hf O O O Hf Hf Hf O O O O O O O Hf O O O O O O O Hf O O Hf Hf Hf O O Hf O O O O Hf O O O O O O Hf O Y O Y O O O O Y O O O Ta Y O O Ta O Y O Y O", "tags": "1001110111111100000110001101011101111010101110000101000111010000011100012222111221212111111121221122212122212222111211122112121221112211221122121111111111111111111111", "positions_angstrom": [[4.474, 9.99, 12.09], [4.524, 10.298, 5.746], [1.972, 4.996, 6.292], [3.089, 0.005, 9.655], [2.141, 5.332, 10.777], [5.766, 1.601, 14.72], [3.104, 3.962, 6.862], [9.644, 7.11, 11.959], [5.698, 9.995, 11.096], [1.081, 8.883, 10.04], [1.037, 3.649, 9.215], [1.31, 1.989, 13.077], [4.736, 5.184, 15.182], [7.702, 2.859, 10.21], [4.598, 0.019, 7.384], [3.506, 0.895, 5.082], [0.924, 6.164, 6.757], [7.426, 4.479, 6.139], [9.435, 8.549, 8.456], [9.843, 6.856, 10.378], [7.06, 9.317, 11.632], [1.912, 10.171, 6.687], [0.801, 6.593, 8.326], [9.848, 1.529, 6.09], [0.377, 1.283, 14.144], [7.102, 5.303, 12.117], [3.828, 8.836, 5.522], [8.45, 1.088, 12.027], [4.62, 3.964, 6.195], [8.844, 9.086, 16.16], [6.059, 1.153, 10.903], [0.119, 7.754, 9.271], [3.237, 8.404, 8.04], [5.977, 2.06, 13.129], [5.696, 5.698, 12.828], [5.759, 2.85, 15.77], [1.588, 10.459, 10.321], [7.57, 10.186, 7.339], [7.561, 3.748, 12.456], [2.565, 8.672, 6.566], [0.433, 6.27, 12.634], [9.697, 3.078, 6.496], [7.149, 2.171, 11.808], [2.943, 5.259, 13.238], [4.353, 6.0, 13.814], [2.15, 1.126, 5.965], [9.974, 0.565, 7.403], [9.91, 5.659, 6.373], [6.497, 2.114, 6.726], [2.509, 4.107, 9.698], [7.138, 0.727, 6.155], [8.5, 10.008, 11.389], [8.919, 4.444, 6.845], [8.658, 4.427, 8.463], [4.135, 9.626, 8.668], [7.302, 4.236, 9.393], [5.386, 9.322, 9.626], [1.61, 5.134, 12.29], [6.092, 4.233, 8.341], [0.481, 0.929, 9.772], [2.488, 2.455, 6.861], [8.942, 10.105, 8.221], [6.124, 3.7, 6.798], [1.508, 7.546, 6.083], [8.492, 1.073, 5.31], [6.988, 5.372, 10.486], [8.601, 10.445, 9.798], [8.296, 6.365, 12.524], [3.309, 4.565, 8.327], [6.03, 0.002, 5.21], [0.724, 1.404, 5.233], [3.386, 3.039, 10.514], [3.658, 2.665, 22.1], [5.408, 3.782, 22.381], [0.161, 5.192, 21.899], [5.401, 5.153, 23.85], [8.935, 6.557, 19.486], [7.094, 10.478, 19.825], [7.148, 5.36, 19.669], [7.161, 1.199, 23.49], [7.159, 10.442, 21.908], [7.449, 8.975, 18.379], [1.907, 10.402, 23.862], [5.533, 2.477, 18.756], [7.155, 7.916, 22.091], [5.423, 9.172, 20.161], [3.731, 9.29, 18.213], [1.948, 9.175, 20.12], [1.996, 8.116, 18.195], [3.71, 0.093, 19.794], [0.161, 5.436, 19.791], [1.971, 2.589, 18.643], [3.646, 5.193, 21.899], [8.924, 2.712, 18.22], [8.912, 3.78, 22.384], [8.905, 5.155, 23.851], [3.756, 1.57, 18.369], [5.411, 3.983, 20.196], [8.913, 10.403, 23.86], [5.408, 10.403, 23.864], [5.406, 9.033, 22.391], [3.621, 5.415, 19.602], [3.655, 10.441, 21.907], [0.376, 6.592, 17.634], [0.16, 2.666, 22.102], [3.652, 6.444, 23.484], [1.909, 3.783, 22.387], [0.265, 10.396, 19.834], [0.16, 10.443, 21.903], [0.154, 7.917, 22.094], [5.412, 2.346, 23.91], [1.901, 7.596, 23.914], [8.944, 4.082, 20.156], [5.43, 6.485, 19.861], [1.865, 6.551, 19.752], [3.66, 1.196, 23.49], [7.013, 3.935, 18.128], [8.717, 1.058, 16.981], [6.933, 6.513, 17.777], [1.911, 2.345, 23.918], [5.406, 7.593, 23.912], [1.306, 4.692, 15.431], [5.784, 8.827, 16.424], [7.153, 6.446, 23.48], [5.363, 1.221, 20.297], [7.151, 5.192, 21.895], [5.404, 7.973, 18.371], [8.906, 9.034, 22.387], [0.16, 1.194, 23.491], [1.987, 1.172, 20.098], [1.886, 9.155, 16.33], [8.945, 7.655, 17.638], [7.162, 2.666, 22.097], [8.902, 7.595, 23.911], [0.058, 9.078, 18.293], [1.884, 4.031, 20.216], [1.904, 9.034, 22.388], [3.654, 7.916, 22.1], [0.024, 1.548, 18.706], [8.926, 9.694, 20.356], [1.905, 5.154, 23.861], [8.91, 2.346, 23.917], [3.693, 6.819, 18.0], [0.154, 6.447, 23.484], [7.685, 1.845, 19.485], [10.079, 2.725, 10.269], [6.934, 0.494, 14.935], [3.986, 1.619, 11.963], [4.086, 7.541, 14.069], [9.488, 8.81, 12.026], [8.909, 6.282, 16.032], [0.815, 3.489, 12.298], [3.9, 9.243, 15.336], [6.223, 0.648, 17.865], [1.776, 0.781, 11.886], [2.743, 2.486, 13.626], [7.319, 10.171, 16.587], [6.872, 4.899, 16.132], [0.218, 4.097, 18.176], [1.712, 2.09, 16.685], [10.366, 5.061, 16.456], [8.963, 3.738, 16.343], [0.331, 0.389, 16.165], [4.343, 0.852, 14.878], [3.226, 3.408, 15.614], [3.571, 4.015, 18.105]]}, "structure_after_r2SCAN": {"cell_angstrom": [10.5, 10.5, 29.0], "elements": "O Si O O O Si Si Si Si O O Si O O O O Si O O O O O O Si O Si O O O O O Si O O O O Si O O Si O O Si O Si Si O O O Si Si Si Si O Si Si O Si O O O Si Si O O O O O O O O O O Hf O O O Hf Hf Hf O O O Hf O O O O Hf Hf Hf Hf O Hf Hf O O O O O Hf Hf O O O Hf Hf Hf O O O O O O O Hf O O O O O O O Hf O O Hf Hf Hf O O Hf O O O O Hf O O O O O O Hf O Y O Y O O O O Y O O O Ta Y O O Ta O Y O Y O", "tags": "1001110111111100000110001101011101111010101110000101000111010000011100012222111221212111111121221122212122212222111211122112121221112211221122121111111111111111111111", "positions_angstrom": [[4.593, 9.889, 12.197], [4.524, 10.298, 5.746], [1.972, 4.996, 6.292], [3.133, 0.029, 9.644], [2.089, 5.326, 10.696], [5.892, 1.575, 14.45], [3.104, 3.962, 6.862], [9.778, 7.128, 11.968], [5.76, 9.879, 11.11], [1.097, 8.912, 9.955], [0.977, 3.711, 9.073], [1.287, 1.954, 12.844], [4.878, 4.976, 14.931], [7.614, 2.802, 10.117], [4.598, 0.019, 7.384], [3.506, 0.895, 5.082], [0.924, 6.164, 6.757], [7.426, 4.479, 6.139], [9.435, 8.549, 8.456], [9.9, 6.88, 10.384], [7.148, 9.203, 11.573], [1.912, 10.171, 6.687], [0.801, 6.593, 8.326], [9.848, 1.529, 6.09], [0.288, 1.231, 13.812], [7.328, 5.25, 12.044], [3.828, 8.836, 5.522], [8.471, 1.05, 11.983], [4.62, 3.964, 6.195], [9.051, 8.88, 15.497], [6.107, 1.014, 10.865], [0.132, 7.763, 9.247], [3.237, 8.404, 8.04], [5.999, 2.25, 12.923], [5.922, 5.571, 12.745], [6.051, 2.678, 15.632], [1.586, 10.476, 10.218], [7.57, 10.186, 7.339], [7.84, 3.706, 12.331], [2.565, 8.672, 6.566], [0.575, 6.293, 12.612], [9.697, 3.078, 6.496], [7.214, 2.136, 11.702], [3.151, 5.087, 12.96], [4.497, 5.826, 13.599], [2.15, 1.126, 5.965], [9.974, 0.565, 7.403], [9.91, 5.659, 6.373], [6.497, 2.114, 6.726], [2.44, 4.113, 9.636], [7.138, 0.727, 6.155], [8.556, 9.975, 11.381], [8.919, 4.444, 6.845], [8.658, 4.427, 8.463], [4.135, 9.626, 8.668], [7.305, 4.229, 9.362], [5.351, 9.242, 9.647], [1.671, 5.066, 12.244], [6.092, 4.233, 8.341], [0.537, 0.995, 9.644], [2.488, 2.455, 6.861], [8.942, 10.105, 8.221], [6.124, 3.7, 6.798], [1.508, 7.546, 6.083], [8.492, 1.073, 5.31], [7.131, 5.392, 10.436], [8.661, 10.45, 9.797], [8.451, 6.341, 12.504], [3.309, 4.565, 8.327], [6.03, 0.002, 5.21], [0.724, 1.404, 5.233], [3.279, 2.982, 10.401], [3.882, 2.456, 21.452], [5.632, 3.572, 21.733], [0.386, 4.982, 21.251], [5.626, 4.943, 23.202], [9.167, 6.372, 18.852], [7.318, 10.26, 19.192], [7.366, 5.221, 19.066], [7.385, 0.989, 22.843], [7.383, 10.233, 21.261], [7.705, 8.782, 17.728], [2.131, 10.193, 23.215], [5.881, 2.269, 18.107], [7.38, 7.706, 21.444], [5.647, 8.97, 19.507], [3.958, 9.168, 17.529], [2.178, 8.969, 19.455], [2.237, 7.956, 17.535], [3.965, -0.051, 19.136], [0.386, 5.252, 19.174], [2.134, 2.41, 18.086], [3.871, 4.983, 21.252], [9.145, 2.564, 17.618], [9.136, 3.571, 21.736], [9.129, 4.946, 23.203], [4.003, 1.536, 17.797], [5.58, 3.788, 19.513], [9.138, 10.194, 23.213], [5.633, 10.194, 23.216], [5.63, 8.824, 21.743], [3.807, 5.24, 18.974], [3.88, 10.232, 21.259], [0.61, 6.426, 16.962], [0.385, 2.456, 21.454], [3.876, 6.234, 22.837], [2.133, 3.574, 21.74], [0.489, 10.181, 19.21], [0.384, 10.234, 21.255], [0.379, 7.708, 21.447], [5.636, 2.136, 23.262], [2.125, 7.386, 23.266], [9.182, 3.871, 19.531], [5.642, 6.304, 19.217], [2.064, 6.366, 19.116], [3.884, 0.987, 22.843], [7.308, 3.82, 17.578], [8.857, 0.856, 16.4], [7.158, 6.367, 17.16], [2.135, 2.136, 23.27], [5.631, 7.384, 23.265], [1.382, 4.471, 14.676], [5.998, 8.633, 15.775], [7.378, 6.237, 22.832], [5.618, 1.011, 19.672], [7.375, 4.982, 21.247], [5.606, 7.803, 17.718], [9.131, 8.824, 21.739], [0.385, 0.985, 22.843], [2.21, 0.946, 19.469], [2.106, 8.998, 15.699], [9.188, 7.473, 17.003], [7.387, 2.457, 21.449], [9.126, 7.386, 23.264], [0.272, 8.932, 17.611], [2.063, 3.845, 19.626], [2.129, 8.824, 21.74], [3.878, 7.707, 21.453], [0.181, 1.357, 18.159], [9.154, 9.464, 19.711], [2.129, 4.944, 23.213], [9.134, 2.137, 23.27], [3.906, 6.676, 17.398], [0.379, 6.238, 22.836], [7.862, 1.652, 18.813], [10.06, 2.756, 10.134], [6.951, 0.363, 14.393], [3.991, 1.549, 11.75], [4.197, 7.36, 13.764], [9.592, 8.826, 12.035], [9.105, 6.082, 15.428], [0.806, 3.455, 12.097], [4.11, 9.232, 14.714], [6.383, 0.342, 17.286], [1.792, 0.682, 11.745], [2.74, 2.395, 13.322], [7.525, 9.952, 15.978], [7.102, 4.776, 15.583], [0.424, 3.928, 17.554], [1.84, 1.87, 16.17], [10.558, 4.867, 15.829], [9.158, 3.544, 15.751], [0.467, 0.128, 15.693], [4.403, 1.008, 14.611], [3.408, 3.192, 15.268], [3.476, 3.971, 17.44]]}, "run_times": ["melt and quench of 2 cells with the learned potential PET-MAD, 64 runs (166 atoms): 3,038 to 5,411 s each on 4 vCPUs (AMD EPYC).", "r²SCAN relaxation, 128 runs (166 atoms): 117 to 782 s each on 16 vCPUs (AMD EPYC, Intel Xeon).", "HSE06 single point, 4 runs (166 atoms): 373 to 841 s each on 16 vCPUs (AMD EPYC, Intel Xeon)."]}